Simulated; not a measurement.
{"film": "amorphous In–Zn oxide (In:Zn = 1:2)", "defect": "one added H", "series": "Added H atoms in amorphous In–Zn oxide (In:Zn = 1:2), from site to site", "method": "Plane-wave PAW DFT in our DFT code, at the one k-point (¼, ¼, ¼) and at the film's own fixed lattice. r²SCAN found the structures, with the middle of a smooth cutoff at 330 eV in the searches and then at 540 eV. HSE06, DD-PBE0 and HISS are single points at those structures, at 510 eV. DD-PBE0 has 1/ε∞ = 0.249 of exact exchange, by the film's calculated ε∞, and HISS is a double range-separated hybrid. An even number of electrons was relaxed without spin, and then tested for a lower magnetic state in r²SCAN, but in the hybrids only at saddles with a narrow gap. \"HSE06, relaxed\" is no single point, but has each structure converged again in HSE06. At each charge DFT relaxed starting structures about the site, and for a full shell that stayed there a learned potential proposed more. The lowest form at the site was taken, which needn't be the lowest in the cell. Where hops were searched, it then settled, step by step, into any lower minimum that it reaches with its electrons kept, either over less than 0.2 eV or, if that minimum is no hop away, by a way no higher than its lowest hop. Values are for the settled form unless they say otherwise. H was searched throughout one sphere, of radius 3.5 Å about an O, so its forms lie at different places. At +1 it's a hydroxyl. At −1 it was searched as H⁻ on metal, and separately as a hydroxyl beside two electrons that metals trap within 4.2 Å of the H, and a level takes the lower of those in each method unless it says otherwise. That second search mostly began by drawing two metals together as the O between them made way. It had no learned potential, hops or settling, so how fast its form arises is unknown, and charge 0 wasn't started from it. A formation energy has the Fermi level at the conduction edge, counts O from ½O₂ and H from ½H₂ at rest, and has Kumagai and Oba's correction for a charge's images. A level (q/q′) is the Fermi level at which those charges tie. Levels are counted from the same method's conduction edge in the perfect cell, with its atoms at rest, so a negative one is in the gap and a positive one in the band. That edge is at Γ, from a 2×2×2 mesh. Electrons that spread over more than a quarter of the atoms are the band's, and give no value. Atoms' shares and charges, lengths and harmonic wavenumbers are r²SCAN's. A free energy adds the ideal gas and three modes for each atom that comes or goes, and no other change in the film's vibrations or edges. To see whether the glass itself had relaxed, each full shell's form was undone, with any missing O put back in the best of up to 25 holes. A form one hop away wasn't, and may include such a gain. It's the end of one of the lowest few hops, and others may end lower. In, Ga and Zn count as bonded to O within 2.65, 2.35 and 2.5 Å, and to H within 2.45, 2.2 and 2.25. A bond to O is broken or made if it passes that by 0.15 Å on both sides. Coordinates are in Å from the O, the vacant site, the H or the middle of two H.", "film's_making": "The film is modelled by 7 cubic, periodic and stoichiometric cells of 156 atoms, with no surface and no hydrogen of their own. A learned potential cooled each from a melt, at 10 K/ps from 1,900 to 700 K, at no pressure. 1 more of this film's cells was dropped for beginning to crystallise. r²SCAN relaxed the cells to zero pressure, though a cube keeps a shear stress of about 1 GPa, and aged them: it put a vacancy (neutral, and +2) or a proton at each O, or a hydride beside each metal atom, relaxed, undid that and relaxed again, and kept any form that was over 0.04 eV lower with no O–O or metal–metal bond. A wider search can still find lower ones. A sputtered or ALD film isn't made so, and its structure may differ.", "known_errors": "At 34 sites r²SCAN's search was repeated with twice the effort and another seed. Of their 60 forms, 49 kept their energy within 0.05 eV. Seven came out lower, by up to 0.4 eV (about 30% of r²SCAN's gap), and four higher, by up to 0.75. Forms in five compositions were relaxed again in cells eight times as large, in r²SCAN at the lower cutoff and with no new search. Some bare vacancies then gave their electrons to the band, and fell by 0.4 to 1.5 eV (30% of r²SCAN's gap or more), so the small cell can hold forms that a film wouldn't. They were all three neutral ones whose filled level lay within 0.3 eV of the conduction edge, three of 13 from there to 0.7, and seven of nine at +1 within 0.6, but none of 13 deeper forms. With electrons kept at the defect, 39 levels moved by 0.05 eV (root mean square; 4% of that gap), and 81 formation energies by 0.06, but 20 others, in which more than five atoms move over 0.5 Å, by 0.18 (15%). At the same structures, 16 r²SCAN levels differed in VASP by 0.04 eV, and 40 formation energies by 0.07 (root mean squares; 3 and 5% of the gap). From each method's conduction edge, 29 levels lay on average 0.57 eV higher in r²SCAN than in the RPA with G₀W₀'s edge, and 0.40 higher in HSE06 (19 and 14% of G₀W₀'s gap). DD-PBE0's and HISS's differed from the RPA's by 2 and 5% of it (root mean squares), though their gaps are 17% wider. Those tests were made before the hydroxyl was searched at −1. With about twice the starts its energy stayed within 0.05 eV at 17 of 24 sites, fell at six, by up to 0.3 eV (about 25% of r²SCAN's gap), and rose at one, by 0.4. A site then also starts from the whole cell's other minima, which lowered about one in eight, by a median of 0.3 eV and up to 1.2. Others may be missed by as much. In cells eight times as large, 20 forms with two electrons trapped beside one H were relaxed again too. Five of the nine whose filled level lay over r²SCAN's conduction edge or within 0.3 eV of it gave them to the band, but none of 11 deeper ones. With their electrons kept, their levels moved by 0.05 eV (root mean square; 3% of r²SCAN's gap). With the hydroxyl, 13 r²SCAN levels differed in VASP by 0.02 eV (2% of the gap), and 11 lay on average 0.57 eV over the RPA's, HSE06's 0.36 over, DD-PBE0's 0.04 under and HISS's 0.06 over (19, 12, 1 and 2% of G₀W₀'s gap). The correction for images puts its whole charge at the H, which by a model of two point charges lowers its level by about 0.02 eV.", "lab_check": "We found no measured thermodynamic level or formation energy of this defect in an amorphous film, so those and their trends with composition are unchecked. r²SCAN and HSE06 make H a shallow donor in crystalline ZnO, In₂O₃ and β-Ga₂O₃, as H or muonium is observed to be, while DD-PBE0 and HISS put its (+1/−1) level 0.3 eV under β-Ga₂O₃'s conduction edge. In dense amorphous InGaZnO₄ each method makes the lowest H⁺ stabler than the lowest H⁻ up to the conduction edge, in all eight cells, and in HSE06 no neutral atom was stable at any of 58 sites, as measured carriers and muons imply. A hydroxyl beside two trapped electrons, which was searched after that check, is stabler than the cell's lowest H⁺ at the edge in one of them in DD-PBE0 and HISS, and in none in r²SCAN or HSE06. With no bar set, H⁻'s filled level there (at the 50 or so sites where it stood out from the valence band) was on average 27% shallower in HSE06 than a measured state that grows with H but may be OH's, and 3 to 6% deeper in HISS and DD-PBE0. Five of hydrogen's harmonic wavenumbers in crystalline ZnO and In₂O₃ were 5.3% from measured ones in r²SCAN (root mean square, with the stretches' anharmonicity taken out), which just misses our bar of 5%. HSE06's gap of amorphous InGaZnO₄ is 21% under measured ones, and DD-PBE0's and HISS's are 8 to 9% over.", "cell": {"atoms": "In24 Zn48 O84", "side_Å": 12.44, "film's_density_g/cm³": 6.17}, "site": "cell 7, site 91, an O that was chosen at random, apart from its cell's others", "cell's_gap_eV": {"r²SCAN": 0.93, "HSE06": 2.03, "DD-PBE0": 2.71, "HISS": 2.93, "HSE06, relaxed": 2.07}, "calculated_static_permittivity_in_the_correction": 14.1, "charges": [{"charge": "+1", "starting_structures": "53, of which 11 went to another place or bonding", "hydrogen_is": "a hydroxyl", "hydrogen": [{"nearest_O_Å": 0.969, "next_O_Å": 2.44, "between_those_O_Å": 3.32, "nearest_O's_metals": "Zn at 2.05 Å (4 O), Zn at 2.10 Å (5 O), In at 2.30 Å (6 O)", "Bader_charge_e": 0.55}], "from_the_chosen_site_Å": 3.07, "film's_change": {"furthest_move": "O by 0.49 Å", "bonds_broken": "1 Zn–O", "bonds_made": "1 Zn–O"}, "atoms_within_3.5_Å_xyz": "H 0.00 0.00 0.00; O -0.18 -0.11 0.95; Zn 0.64 -1.95 1.29; O 1.44 -0.25 -1.95; Zn -0.98 0.24 -2.32; Zn -2.10 0.69 1.30; O 1.94 1.78 0.11; Zn 2.68 -0.02 -0.27; In 0.84 1.71 1.91; O -0.57 2.18 -1.63; Zn 1.33 1.71 -1.76; O 0.06 -3.05 -0.22; O 2.53 -1.46 1.03; O -2.89 -1.22 0.35; O -1.14 -1.81 -2.41; In 0.90 -2.47 -2.11; O -1.18 2.48 1.96", "H's_wavenumbers_cm⁻¹": [3677, 850, 697], "formation_energy_eV": {"r²SCAN": -1.18, "HSE06": -1.06, "DD-PBE0": -0.76, "HISS": -0.78, "HSE06, relaxed": -1.03}, "of_which_the_images'_correction_in_r²SCAN_eV": 0.1, "a_lower_form_one_hop_away": {"hop": "the proton moves to another O", "barrier_in_r²SCAN_eV": 0.38, "formation_energy_eV": {"r²SCAN": -1.79, "HSE06": -1.64, "DD-PBE0": -1.34, "HISS": -1.34, "HSE06, relaxed": -1.6}}, "to_add_for_a_free_energy_eV": {"for its H, against 0.05 bar of H₂": {"100 °C": 0.44, "250 °C": 0.56}}}, {"charge": "0", "searched_without": "any start from the hydroxyl beside trapped electrons, which with one electron may be a form too, and the lowest", "starting_structures": "2, of which 2 gave electrons to the conduction band", "no_form": "r²SCAN found none here, and the hybrids weren't tried."}, {"charge": "−1", "searched_as": "H⁻ on metal", "starting_structures": "45, of which 6 went to another place or bonding and 14 gave electrons to the conduction band", "hydrogen_is": "H on metal", "hydrogen": [{"nearest_O_Å": 2.527, "its_metals": "Zn at 1.61 Å (3 O), Zn at 1.79 Å (4 O)", "Bader_charge_e": -0.45}], "from_the_chosen_site_Å": 3.18, "film's_change": {"furthest_move": "O by 1.15 Å", "move_over_0.5_Å": "3 O and 3 Zn", "bonds_broken": "1 In–O and 3 Zn–O", "bonds_made": "1 In–O and 3 Zn–O"}, "atoms_within_3.5_Å_xyz": "H 0.00 0.00 0.00; Zn 0.43 0.14 -1.55; Zn -1.04 0.82 1.22; Zn 1.25 -0.64 2.08; O 0.84 -2.20 0.92; O -2.02 -1.01 1.32; O 0.06 2.65 0.77; O 2.43 0.27 -1.59; O -0.38 1.82 -2.25; In -1.12 -2.70 0.26; O -2.63 1.39 0.14; O 0.00 0.66 2.92; O 0.16 -1.36 -2.82; Zn 3.29 0.16 0.18; O 2.67 0.78 1.90; In -3.33 -0.55 -0.38; Zn -2.20 2.06 -1.65; O -2.32 -2.11 -1.41", "H's_wavenumbers_cm⁻¹": [1689, 830, 487], "highest_filled_Kohn–Sham_level_with_over_8%_on_H,_where_near_or_over_the_valence_edge_eV": {"r²SCAN": -0.79, "HSE06": -1.75, "DD-PBE0": -2.42, "HISS": -2.59, "HSE06, relaxed": -1.77}, "formation_energy_eV": {"r²SCAN": 1.62, "HSE06": 1.45, "DD-PBE0": 1.14, "HISS": 0.86, "HSE06, relaxed": 1.43}, "of_which_the_images'_correction_in_r²SCAN_eV": 0.08}, {"charge": "−1", "searched_as": "a hydroxyl beside two trapped electrons", "starting_structures": "97, of which 70 gave electrons to the conduction band, 7 went to another place or bonding and 6 trapped their charge elsewhere in the film. The structure given was relaxed from a minimum of another search in this cell", "hydrogen_is": "a hydroxyl", "hydrogen": [{"nearest_O_Å": 0.967, "next_O_Å": 2.23, "between_those_O_Å": 2.96, "nearest_O's_metals": "Zn at 2.04 Å (4 O), Zn at 2.17 Å (5 O), In at 2.23 Å (6 O)", "Bader_charge_e": 0.54}], "trapped_electrons": {"of_the_highest_filled_level": "In with 5 O has 17% (and gains 0.57 e), In with 5 O has 12% (and gains 0.42 e)", "closest_of_those_metals": "In–In at 2.90 Å, against 3.33 in the perfect film"}, "from_the_chosen_site_Å": 2.81, "film's_change": {"furthest_move": "O by 1.67 Å", "move_over_0.5_Å": "5 O, 2 Zn and 1 In", "bonds_broken": "3 In–O and 5 Zn–O", "bonds_made": "1 In–O and 4 Zn–O"}, "atoms_within_3.5_Å_xyz": "H 0.00 0.00 0.00; O -0.08 -0.73 0.63; Zn -0.39 1.32 -1.62; O -0.47 2.17 0.20; Zn 0.31 0.21 2.39; O 1.64 1.20 -1.50; Zn 2.34 1.05 0.36; Zn 1.17 -2.33 -0.14; In -2.02 -1.79 0.33; O -0.76 -0.37 -2.60; O 2.75 -0.93 0.29; Zn -2.04 1.65 1.41; O -0.72 -3.00 -0.78; O -2.89 -0.16 1.39; O 1.78 1.56 2.20; Zn 2.44 -0.50 -2.25; O 1.62 -2.31 -2.05", "H's_wavenumbers_cm⁻¹": [3676, 738, 519], "trapped_electrons'_Kohn–Sham_level_eV": {"r²SCAN": 0.08, "HSE06": -0.41, "DD-PBE0": -1.04, "HISS": -0.84}, "formation_energy_eV": {"r²SCAN": 1.03, "HSE06": 0.79, "DD-PBE0": 0.5, "HISS": 0.58}, "of_which_the_images'_correction_in_r²SCAN_eV": 0.04, "relaxed_at_+1,_in_r²SCAN_at_the_lower_cutoff": {"over_the_form_given_at_+1_eV": 1.42, "film's_furthest_atom_from_its_first_place_Å": 1.46}}], "level_(+1/−1)_from_the_conduction_edge_eV": {"r²SCAN": 1.11, "HSE06": 0.92, "DD-PBE0": 0.63, "HISS": 0.68}, "that_level_with_each_form_at_−1_eV": {"searched as H⁻ on metal": {"r²SCAN": 1.4, "HSE06": 1.25, "DD-PBE0": 0.95, "HISS": 0.82, "HSE06, relaxed": 1.23}, "searched as a hydroxyl beside two trapped electrons": {"r²SCAN": 1.11, "HSE06": 0.92, "DD-PBE0": 0.63, "HISS": 0.68}}, "that_level_with_the_lower_forms_one_hop_away_eV": {"r²SCAN": 1.41, "HSE06": 1.21, "DD-PBE0": 0.92, "HISS": 0.96}, "stable_charge_at_the_conduction_edge,_before_any_hop": {"r²SCAN": "+1", "HSE06": "+1", "DD-PBE0": "+1", "HISS": "+1"}, "those_methods_agree_on_it": true, "notes": ["In the second form at −1, in r²SCAN, the highest filled level lies over the conduction edge or within 0.3 eV of it, so in a larger cell the band may take its electrons.", "In the second form at −1, relaxing in HSE06 led to another structure, with a move of 1.0 Å, so that has no value.", "In the second form at −1, the film doesn't go back once the defect is undone, but in r²SCAN stays 0.17 eV over where it began."], "note_on_the_runs": "A run of rough relaxations has up to four, with the time of all and the steps of the longest.", "run_times": ["rough r²SCAN relaxations of a search, in our DFT code, 30 runs (156 to 157 atoms): 38 to 437 s each on 8 vCPUs (AMD EPYC).", "relaxations with a learned potential, and not DFT, 2 runs (157 atoms): 7 s each on one shared H100.", "r²SCAN relaxation and single point, in our DFT code, 4 runs (156 to 157 atoms): 155 to 198 s each on 8 vCPUs (AMD EPYC).", "single points in HSE06, DD-PBE0, HISS, with the search for lower states, in our DFT code, 3 runs (156 to 157 atoms): 33 to 35 s each on one H200.", "HSE06 relaxation and single point, in our DFT code, 3 runs (156 to 157 atoms): 19 s each on one H200.", "r²SCAN force constants by finite differences, in our DFT code, 3 runs (157 atoms): 131 to 436 s each on 8 vCPUs (AMD EPYC).", "the molecule H₂ in each method, in our DFT code (2 atoms): 80 s on one H200.", "rough r²SCAN relaxations of a search, in our DFT code, 27 runs (156 to 157 atoms): 130 to 1,901 s each on 4 vCPUs (AMD EPYC, Intel Xeon).", "single points in HSE06, DD-PBE0, HISS, with the search for lower states, in our DFT code (157 atoms): 47 s on one H100.", "HSE06 relaxation and single point, in our DFT code (157 atoms): 28 s on one H100.", "rough r²SCAN relaxations of a search, in our DFT code (156 atoms): 7 s on one H200.", "r²SCAN relaxation and single point, in our DFT code (156 atoms): 11 s on one H200.", "single points in r²SCAN, HSE06, DD-PBE0, HISS, with the search for lower states, in our DFT code (156 atoms): 95 s on one H200.", "single points in HSE06, with the search for lower states, in our DFT code (156 atoms): 31 s on one H200."]}